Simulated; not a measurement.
{"material": "amorphous In₅₆Sn₂₇Ga₁₇ oxide", "family": "amorphous oxide semiconductors", "design": {"base": "In", "second": "Sn", "second_percent": 27, "third": "Ga", "third_percent": 17, "fourth": null, "fourth_percent": 0}, "nominal_atomic_percent": {"Ga": 6.45, "In": 21.25, "O": 62.05, "Sn": 10.25}, "method": "One cell of this glass, which learned potentials quenched from the melt and DFT then relaxed. One cell's values scatter about the glass's. Springs kept the hot anions from pairing. So fast a quench leaves more disorder than a real glass has, and the composition may really crystallise or unmix. VASP then calculated the cells in r²SCAN+rVV10 at one k-point, without spin. A cell counts as relaxed if no force is over 0.15 eV/Å. A learned potential proposes how the ions follow a strain or a field, and directions in which it slides are pinned. That can leave one cell's modulus a fifth too high. The moduli are Voigt's averages, an upper bound. Neighbours are counted within 1.32 times the cation's usual distance to its three nearest anions, and their means are over the cations. The mean bond length averages each kind of bond's median. The formation energy is from the elements' crystals and molecules, whose runs had their own cutoff and k-meshes, with no correction. The electrons' responses are plain r²SCAN's. ε∞ is from our DFT code, by perturbation theory on a 3×3×3 mesh, with the cells as VASP had relaxed them. The ions' part of κ is VASP's, with Born charges from a finite field at one k-point. The spectrum is VASP's, of independent electrons on a 3×3×3 mesh, with the empty bands raised by HSE06's shift. Tauc's line is fitted where α is 30,000 to 200,000 per cm, and no gap is given where it ends well below the cells' lowest transitions. The index is at 633 nm, from our DFT code's ε∞, with that spectrum's dispersion.", "check_against_measurements": {"summary": "Against measurements on dense films and bulk glasses of oxides and oxynitrides, this method's mean error, and its root-mean-square error in a change, were: density 1% low and 5% (45 cases); Young's modulus 18% low and 21% (29 cases); index 1% high and 3% (34 cases); dielectric constant κ 3% low and 37% (76 cases); Tauc gap 13% low and 23% (31 cases, and 1 with no value). Over amorphous materials of all sorts, they were 1% high and 2% for 50 bond lengths, and 1% high and 13% for 53 coordination numbers. No formation energy or thermal conductivity was compared. Those cases had ε∞ from VASP's finite field at one k-point, so the index and κ with our DFT code's ε∞ haven't been compared with measurements.", "properties": {"density": {"bar": "met", "least_change_taken_as_resolved": "12%"}, "Young's modulus": {"bar": "missed, with an error in a change of 21% (23% among films), against a bar of 11% and 64% for predicting no change", "least_change_taken_as_resolved": "26%"}, "refractive index": {"bar": "missed, with an error in a change of 4.1% among films, against a bar of 3.5% and 19% for predicting no change", "least_change_taken_as_resolved": "7%"}, "dielectric constant κ": {"bar": "missed, with an error in a change of 37% (45% among films), against a bar of 15% and 90% for predicting no change", "least_change_taken_as_resolved": "57%"}, "mean bond length": {"bar": "missed, with an error in a change of 2.7% among films, against a bar of 2% and 22% for predicting no change", "least_change_taken_as_resolved": "4%"}, "mean coordination number": {"bar": "missed, with an error in a change of 13% (15% among films), against a bar of 10% and 69% for predicting no change", "least_change_taken_as_resolved": "17%"}}}, "atoms_in_the_cell": {"Ga": 7, "In": 21, "O": 62, "Sn": 10}, "density_g_per_cm3": 6.477, "youngs_modulus_gpa": 122.218, "mean_coordination": 5.553, "mean_bond_length_angstrom": 2.095, "formation_energy_ev_per_atom": -1.801, "static_dielectric_constant": 14.18, "refractive_index": 2.123, "bulk_modulus_gpa": 108.693, "shear_modulus_gpa": 46.556, "electronic_dielectric_constant": 4.264, "hse06_gap_between_levels_at_gamma_ev": 2.304, "failures": [], "structure_from_the_learned_potential": {"cubic_cell_side_angstrom": 10.953, "positions_angstrom": {"Ga": [[4.243, 3.692, 1.816], [0.896, 2.381, 0.148], [3.792, 0.881, 5.448], [10.425, 8.439, 10.58], [7.142, 8.295, 3.764], [3.008, 2.091, 9.191], [1.866, 6.754, 4.554]], "In": [[5.746, 0.226, 8.954], [3.431, 9.339, 7.586], [1.421, 10.629, 9.692], [9.3, 10.416, 7.665], [9.169, 3.311, 1.88], [10.606, 9.209, 5.105], [8.582, 6.498, 6.969], [3.034, 1.129, 2.466], [9.68, 7.548, 2.399], [0.567, 7.483, 7.633], [10.897, 1.431, 5.152], [2.727, 7.965, 1.159], [0.425, 10.524, 1.848], [6.381, 8.955, 0.823], [2.747, 3.808, 4.469], [8.798, 0.403, 0.009], [6.634, 2.949, 10.75], [6.897, 5.776, 1.093], [7.105, 1.383, 6.148], [0.791, 5.437, 1.859], [9.907, 5.321, 10.019]], "O": [[5.234, 4.532, 0.519], [6.493, 6.461, 4.292], [2.744, 3.399, 10.527], [10.01, 2.834, 3.745], [9.641, 9.37, 1.119], [4.851, 5.157, 8.85], [6.941, 10.086, 2.641], [8.215, 2.003, 9.571], [6.643, 7.259, 10.482], [10.66, 5.764, 6.488], [1.087, 7.507, 2.811], [3.628, 7.317, 4.305], [2.399, 1.723, 4.632], [0.534, 3.315, 5.853], [8.361, 4.769, 5.5], [7.28, 4.272, 2.543], [4.578, 8.622, 1.899], [7.25, 10.792, 7.479], [6.915, 2.189, 4.28], [9.767, 5.441, 2.904], [3.795, 7.264, 10.196], [8.95, 8.26, 4.187], [3.372, 10.079, 5.673], [1.873, 0.836, 0.762], [10.339, 1.403, 0.991], [10.104, 7.288, 9.157], [10.078, 10.215, 9.601], [5.15, 9.226, 8.769], [1.213, 8.002, 5.697], [7.661, 1.796, 1.346], [0.028, 10.768, 6.485], [9.176, 1.738, 6.661], [2.522, 5.303, 5.949], [8.231, 4.417, 0.169], [2.531, 3.197, 2.332], [10.943, 3.955, 0.6], [4.685, 0.388, 3.784], [5.745, 8.832, 4.867], [4.69, 4.069, 3.581], [4.923, 1.877, 1.541], [5.311, 4.784, 5.965], [1.197, 9.114, 0.243], [8.394, 5.097, 8.512], [3.0, 3.215, 7.683], [4.967, 1.657, 6.56], [1.125, 1.676, 9.358], [1.615, 9.054, 8.413], [6.967, 3.127, 7.298], [3.443, 0.299, 8.879], [2.648, 5.833, 1.065], [10.438, 6.737, 0.619], [1.175, 5.102, 3.88], [10.71, 10.795, 3.757], [9.547, 8.432, 6.864], [7.481, 7.552, 2.028], [5.183, 2.298, 9.301], [1.659, 5.771, 8.805], [6.609, 7.087, 7.21], [2.467, 10.039, 2.773], [6.853, 10.615, 10.657], [10.7, 3.81, 8.621], [4.001, 7.344, 7.269]], "Sn": [[5.409, 7.226, 8.874], [6.366, 1.04, 2.709], [4.043, 9.282, 3.817], [6.615, 4.396, 4.384], [3.212, 5.337, 10.116], [8.85, 3.185, 8.046], [5.145, 6.89, 5.713], [10.237, 4.599, 4.721], [1.281, 4.42, 7.352], [5.047, 3.58, 7.567]]}}, "structure_relaxed_by_dft": {"cubic_cell_side_angstrom": 10.919, "positions_angstrom": {"Ga": [[4.198, 3.691, 1.788], [0.906, 2.382, 0.15], [3.758, 0.871, 5.437], [10.38, 8.413, 10.536], [7.127, 8.279, 3.758], [3.014, 2.081, 9.169], [1.867, 6.727, 4.561]], "In": [[5.733, 0.222, 8.909], [3.412, 9.303, 7.566], [1.411, 10.602, 9.665], [9.301, 10.416, 7.625], [9.148, 3.301, 1.872], [10.609, 9.179, 5.085], [8.566, 6.501, 6.955], [3.022, 1.121, 2.454], [9.656, 7.529, 2.395], [0.564, 7.459, 7.625], [10.896, 1.423, 5.131], [2.722, 7.95, 1.157], [0.411, 10.485, 1.843], [6.378, 8.934, 0.812], [2.742, 3.791, 4.468], [8.776, 0.403, 0.004], [6.604, 2.938, 10.714], [6.873, 5.762, 1.092], [7.079, 1.35, 6.107], [0.793, 5.419, 1.857], [9.864, 5.297, 9.988]], "O": [[5.199, 4.546, 0.5], [6.482, 6.441, 4.27], [2.744, 3.388, 10.519], [10.003, 2.815, 3.727], [9.574, 9.349, 1.105], [4.843, 5.14, 8.823], [6.933, 10.067, 2.642], [8.189, 1.992, 9.529], [6.632, 7.235, 10.447], [10.635, 5.76, 6.456], [1.054, 7.501, 2.825], [3.628, 7.278, 4.262], [2.353, 1.709, 4.618], [0.521, 3.305, 5.855], [8.338, 4.739, 5.496], [7.249, 4.248, 2.525], [4.566, 8.637, 1.885], [7.232, 10.737, 7.447], [6.891, 2.189, 4.259], [9.728, 5.423, 2.902], [3.785, 7.256, 10.181], [8.935, 8.231, 4.196], [3.348, 10.032, 5.651], [1.89, 0.818, 0.741], [10.323, 1.397, 0.992], [10.028, 7.26, 9.114], [10.06, 10.195, 9.564], [5.139, 9.193, 8.753], [1.246, 7.991, 5.708], [7.645, 1.791, 1.337], [0.092, 10.739, 6.467], [9.154, 1.711, 6.623], [2.524, 5.294, 5.946], [8.197, 4.4, 0.163], [2.486, 3.179, 2.321], [10.91, 3.952, 0.593], [4.667, 0.397, 3.769], [5.724, 8.812, 4.87], [4.665, 4.042, 3.561], [4.907, 1.877, 1.509], [5.283, 4.769, 5.937], [1.18, 9.079, 0.256], [8.351, 5.078, 8.472], [2.99, 3.214, 7.661], [4.945, 1.651, 6.537], [1.12, 1.684, 9.316], [1.62, 8.993, 8.438], [6.94, 3.091, 7.257], [3.43, 0.282, 8.847], [2.666, 5.81, 1.1], [10.414, 6.713, 0.609], [1.175, 5.081, 3.873], [10.632, 10.764, 3.738], [9.529, 8.429, 6.836], [7.469, 7.532, 2.02], [5.153, 2.29, 9.277], [1.649, 5.747, 8.818], [6.59, 7.064, 7.184], [2.434, 10.003, 2.785], [6.826, 10.599, 10.621], [10.661, 3.799, 8.593], [3.976, 7.311, 7.247]], "Sn": [[5.398, 7.205, 8.846], [6.348, 1.047, 2.691], [4.027, 9.254, 3.809], [6.597, 4.382, 4.37], [3.224, 5.324, 10.107], [8.818, 3.172, 7.998], [5.129, 6.869, 5.694], [10.206, 4.579, 4.71], [1.281, 4.407, 7.346], [5.034, 3.571, 7.538]]}}, "run_times": ["r²SCAN response to a field in our DFT code, 4 runs (100 to 103 atoms): 29 to 30 s each on one H100."]}